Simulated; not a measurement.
{"formula": "CmHBr2", "space_group": "P6_3/mmc", "property": "phonon spectrum", "method": {"name": "harmonic phonons by finite displacements in r²SCAN+rVV10", "program": "The DFT code for the forces and phonopy 4.13 for the interpolation, with our own scripts for the force constants and sums", "known_error": "In our tests of r²SCAN on magnetic insulators, mostly with a U, the highest optical frequency at Γ, without any longitudinal shift, was typically 1% from the measured one and at worst 35% (17 crystals), and the entropy, which lacks the spins' part, up to 22% too low (4)."}, "notes": ["The force constants are from frozen waves at 6 distinct wavevectors, on a superlattice that is at least 7 Å across.", "Its magnetic state has less symmetry than its space group, as has any distortion that comes with it, which can split modes, and where it makes two kinds of one named point, the softer is listed.", "The LO–TO splitting is from Born charges and ε∞ found by perturbation theory with PBEsol+U, on the crystal as relaxed in PBEsol+U, with a U of 4 eV on Cm, so the longitudinal modes and the highest frequency are less sure than the rest.", "The optical frequencies at Γ are without the shift of the longitudinal modes.", "The sums over the modes are given whether or not the crystal survives to each temperature, and leave out anharmonicity, thermal expansion and the spins' part.", "An instability between the calculated wavevectors could be missed, as could a weak one to a uniform strain.", "The Debye temperature is that of a Debye spectrum with the same mean frequency, and can lie far from the usual one, which rests on the sound waves.", "The dispersion's lines are in the reciprocal axes of the conventional cell, and run from Γ up to the wave that doubles the primitive cell. A point with * is interpolated, which is least sure for the lowest branches, and can make a real mode imaginary. At ζ = 0 the longitudinal modes have their shift for that direction. On a superlattice under 10 Å across, a low mode with * can be off by half or more, as one was in our test of HfVGe. The moments make some equivalent directions unlike. Each line is only one of those, and its indices don't say which.", "The vibrations are calculated without spin–orbit coupling, which can shift them with such heavy atoms.", "We haven't tested the vibrations of any compound of Np, Pu, Am or Cm against measurement.", "The remaining notes are on the crystal's structure and ground state.", "Nearly all the compounds of Cm from which the hull is built are copies of like elements' compounds, so a missing competing phase is likelier than usual.", "The gap of a halide in r²SCAN+rVV10 is typically 25 to 35% too narrow, by our tests.", "With spin–orbit coupling a gap in r²SCAN+rVV10 is usually too narrow, so it needn't be nearer the real one than the gap without.", "r²SCAN+rVV10 can choose the wrong magnetic order, or give one to a crystal that really has none."], "caution": "Some of these results are doubtful; see the notes after them.", "structure": {"cell": {"a": 3.907, "c": 14.011}, "sites": [["Cm", "2b", 0, 0, 0.25], ["H", "2c", "1/3", "2/3", 0.25], ["Br", "4f", "1/3", "2/3", 0.6116]], "relaxed_in": "r²SCAN+rVV10", "starting_structure": "a calculated one, made by putting other elements into a structure from the Materials Project or the Crystallography Open Database, with its cell estimated from like compounds, by learned potentials and a fit to DFT's volumes"}, "values": {"has_imaginary_modes": false, "highest_frequency_cm-1": 1193, "optical_frequencies_at_gamma_cm-1": [16, 16, 32, 98, 98, 101, 101, 118, 118, 120, 120, 149, 157, 174, 190, 821, 828, 1108, 1108, 1113, 1114], "highest_longitudinal_frequency_at_gamma_cm-1": 1193, "frequencies_at_zone_boundary_cm-1": {"A": [11, 11, 11, 11, 22, 22, 99, 99, 100, 100, 119, 119, 119, 119, 153, 153, 188, 188, 828, 828, 1108, 1108, 1113, 1113], "M": [60, 62, 77, 78, 109, 110, 112, 113, 113, 116, 120, 124, 128, 131, 140, 146, 159, 163, 812, 813, 1087, 1087, 1168, 1171], "L": [61, 61, 77, 77, 110, 110, 112, 112, 115, 115, 122, 122, 130, 130, 143, 143, 161, 161, 812, 812, 1087, 1087, 1169, 1169]}, "dispersion_cm-1": {"(ζ, 0, 0)": {"ζ = 0": [0, 0, 0, 16, 16, 32, 98, 98, 101, 101, 118, 120, 120, 146, 149, 157, 174, 190, 821, 828, 1108, 1112, 1114, 1189], "ζ = 1/8*": [19, 27, 31, 34, 45, 47, 100, 103, 104, 106, 117, 119, 130, 143, 147, 158, 170, 183, 819, 824, 1108, 1109, 1145, 1189], "ζ = 1/4*": [38, 42, 51, 53, 81, 83, 104, 107, 111, 115, 116, 117, 135, 137, 150, 161, 161, 168, 816, 818, 1100, 1100, 1172, 1184], "ζ = 3/8*": [53, 55, 69, 71, 105, 108, 108, 111, 112, 114, 117, 122, 130, 133, 148, 153, 156, 162, 813, 814, 1091, 1091, 1172, 1175], "ζ = 1/2": [60, 62, 77, 78, 109, 110, 112, 113, 113, 116, 120, 124, 128, 131, 140, 146, 159, 163, 812, 813, 1087, 1087, 1168, 1171]}, "(ζ, ζ, 0)": {"ζ = 0": [0, 0, 0, 16, 16, 32, 98, 98, 101, 101, 118, 120, 120, 146, 149, 157, 174, 190, 821, 828, 1108, 1109, 1114, 1191], "ζ = 1/6*": [44, 46, 65, 67, 90, 92, 105, 108, 114, 115, 117, 120, 132, 133, 151, 155, 160, 162, 816, 817, 1097, 1098, 1174, 1180], "ζ = 1/4*": [58, 59, 88, 90, 104, 106, 109, 109, 120, 122, 123, 125, 126, 128, 141, 144, 155, 159, 812, 813, 1100, 1101, 1155, 1157], "ζ = 1/3*": [61, 62, 99, 99, 109, 109, 111, 111, 114, 118, 127, 127, 130, 132, 135, 135, 155, 155, 811, 812, 1122, 1122, 1126, 1129], "ζ = 1/2": [60, 62, 77, 78, 109, 110, 112, 113, 113, 116, 120, 124, 128, 131, 140, 146, 159, 163, 812, 813, 1087, 1087, 1168, 1171]}, "(0, 0, ζ)": {"ζ = 0": [0, 0, 0, 16, 16, 32, 98, 98, 101, 101, 118, 118, 120, 120, 149, 157, 183, 190, 826, 828, 1108, 1108, 1113, 1114], "ζ = 1/8*": [3, 3, 6, 16, 16, 31, 98, 98, 101, 101, 118, 118, 120, 120, 150, 157, 183, 190, 826, 828, 1108, 1108, 1113, 1114], "ζ = 1/4*": [6, 6, 12, 15, 15, 29, 98, 98, 101, 101, 118, 118, 119, 120, 151, 156, 185, 190, 826, 828, 1108, 1108, 1113, 1114], "ζ = 3/8*": [9, 9, 13, 13, 17, 26, 99, 99, 100, 100, 118, 119, 119, 119, 152, 155, 187, 189, 827, 828, 1108, 1108, 1113, 1113], "ζ = 1/2": [11, 11, 11, 11, 22, 22, 99, 99, 100, 100, 119, 119, 119, 119, 153, 153, 188, 188, 828, 828, 1108, 1108, 1113, 1113]}}, "density_of_states": {"bin_width_cm-1": 100, "percent_of_modes": [21, 54, 0, 0, 0, 0, 0, 0, 8, 0, 5, 12]}, "mean_frequency_cm-1": 340, "mean_frequency_by_element_cm-1": {"Cm": 96, "H": 1025, "Br": 119}, "debye_temperature_of_the_mean_frequency_K": 651, "widest_gap_cm-1": 621, "branch_groups": [{"branches": 18, "range_cm-1": [0, 190], "kinetic_energy_percent": {"Br": 67, "Cm": 33}}, {"branches": 2, "range_cm-1": [811, 828], "kinetic_energy_percent": {"H": 100}}, {"branches": 4, "range_cm-1": [1083, 1193], "kinetic_energy_percent": {"H": 100}}], "zero_point_energy_meV_per_atom": 63.2, "vibrational_free_energy_meV_per_atom": {"50 K": 62, "100 K": 58, "200 K": 37, "298 K": 8, "600 K": -119, "1000 K": -340}, "vibrational_entropy_J_per_K_mol_atoms": {"50 K": 4.9, "100 K": 13.4, "200 K": 24.9, "298 K": 32.4, "600 K": 47.0, "1000 K": 58.9}, "isochoric_heat_capacity_J_per_K_mol_atoms": {"50 K": 8.8, "100 K": 15.0, "200 K": 17.9, "298 K": 19.4, "600 K": 22.4, "1000 K": 23.9}, "isochoric_specific_heat_at_298_K_J_per_g_K": 0.19, "mean_on_site_force_constant_N_per_m": {"Cm": 170, "H": 64, "Br": 72}, "rms_displacement_along_one_axis_at_298_K_Å": {"Cm": 0.089, "H": 0.149, "Br": 0.106}, "rms_displacement_along_one_axis_at_0_K_Å": {"Cm": 0.03, "H": 0.131, "Br": 0.045}, "rms_displacement_by_axis_at_298_K_Å": {"Cm": {"c": 0.107, "perpendicular to c": 0.077}, "H": {"c": 0.172, "perpendicular to c": 0.137}, "Br": {"c": 0.104, "perpendicular to c": 0.107}}}, "ground_state": {"method": "r²SCAN+rVV10", "program": "dft", "energy_above_hull_meV_per_atom": 0, "magnetic_order": "antiferromagnetic"}, "notes_on_the_results": {"notes": ["The zone's boundary is listed only where a wave doubles the cell. The softest mode there has 62% of its kinetic energy on Cm and 38% on Br, and moves the atoms mostly perpendicular to c.", "The displacements are rough, since they rest on long waves that slide layers, chains or molecules past one another.", "The forces are those of its calculated antiferromagnetic order at 0 K."]}, "run_times": {"this_property": ["r²SCAN+rVV10 single point, 34 runs (spin-polarised): from 32 s (16 atoms, 48 k-points) to 9.2 min (32 atoms, 24 k-points) on 16 vCPUs, summing to 2.4 h.", "PBEsol+U single point (16 atoms, 24 k-points, spin-polarised): 30 s on 4 vCPUs (Intel Xeon).", "PBEsol+U relaxation (16 atoms, 24 k-points, spin-polarised, 12 steps): 4.3 min on 4 vCPUs (Intel Xeon).", "PBEsol+U relaxation (16 atoms, 112 k-points, spin-polarised, 2 steps): 26 s on 16 vCPUs (Intel Xeon).", "PBEsol+U single point with band energies (16 atoms, 112 k-points, bands at 76 k-points, spin-polarised): 19 s on 16 vCPUs (AMD EPYC).", "PBEsol+U single point with band energies (16 atoms, 112 k-points, bands at 5 k-points, spin-polarised): 62 s on 4 vCPUs (Intel Xeon).", "PBEsol+U DFPT permittivity and Born charges with their ground state (16 atoms, 24 k-points, 6×6×6 k-mesh for the field's response in a reduced basis, spin-polarised): 4.1 min on 16 vCPUs (Intel Xeon).", "phonopy, phonon spectrum and thermal properties from given force constants (8 atoms): 3 s on 4 vCPUs (AMD EPYC).", "phonopy, phonon density of states from given force constants (8 atoms): 2 s on 4 vCPUs (AMD EPYC).", "phonopy, phonon dispersion from given force constants (8 atoms): 2 s on 4 vCPUs (AMD EPYC).", "Together these used 40 vCPU-hours."]}}